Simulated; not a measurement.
{"formula": "TlPbLaBr6", "space_group": "P-31c", "property": "band gap", "method": {"name": "HSE06, without phonons or spin–orbit coupling, but for the values that name the coupling", "program": "dft", "known_error": "In our tests on ten halides of Tl or Pb, HSE06 without spin–orbit coupling missed the measured gap by 0.3 eV on average, either way."}, "notes": ["The change that spin–orbit coupling makes to the gap is from HSE06 made self-consistent with it.", "In our tests on five halides of Tl or Pb, HSE06's gap with the coupling was 0.4 to 1.0 eV narrower than the measured one."], "values": {"band_gap_eV": 4.36, "gap_type": "direct", "valence_top_at": "Γ", "conduction_bottom_at": "Γ", "least_direct_gap_eV": 4.36, "band_gap_with_spin_orbit_eV": 3.51, "least_direct_gap_with_spin_orbit_eV": 3.51}, "structure": {"cell": {"a": 7.723, "c": 13.459}, "sites": [["Tl", "2b", 0, 0, 0], ["Pb", "2c", "1/3", "2/3", 0.25], ["La", "2d", "2/3", "1/3", 0.25], ["Br", "12i", 0.0072, 0.367, 0.6255]], "relaxed_in": "r²SCAN+rVV10", "starting_structure": "a calculated one from the Alexandria database"}, "ground_state": {"method": "r²SCAN+rVV10", "program": "dft", "energy_above_hull_meV_per_atom": 80, "band_gap_eV": 3.59, "band_gap_with_spin_orbit_eV": 3.08, "magnetic_order": "none"}, "run_times": {"this_property": ["HSE06 single point with band energies (18 atoms, 12 k-points, bands at 3 k-points): 44 s on 16 vCPUs (Intel Xeon).", "HSE06 single point (18 atoms, 12 k-points): 17 s on 16 vCPUs (Intel Xeon).", "HSE06+SOC single point (18 atoms, 12 k-points): 1.7 min on 32 vCPUs (Intel Xeon).", "Together these used 70 vCPU-minutes."]}}